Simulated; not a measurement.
{"formula": "BaCaCoF6", "space_group": "P-31c", "property": "electric field gradients and quadrupole couplings", "method": {"name": "r²SCAN+U (U = 2.3 eV on Co)", "program": "dft", "known_error": "In our tests on 74 crystals, none a known magnet or with a U, 83 quadrupole couplings lay typically 10% from the measured ones, but small ones can be far off, and in four salts with nearly degenerate d orbitals Fe's Mössbauer splittings were mostly 1.6 to 3 times too large."}, "notes": ["The gradients are for atoms at rest. Vzz is the tensor's principal value of largest size. A coupling is the size of eQVzz/h, for the isotope's tabulated quadrupole moment Q (Stone, IAEA, INDC(NDS)-0833, 2021).", "The gradients are those of the magnetic state, whose order, uneven filling of the orbitals or slight distortion can give a site a gradient or an asymmetry that the structure's symmetry forbids. Where it makes a site's atoms differ, the largest is given. An NQR line leaves out the hyperfine field of that order, which would split it.", "The remaining notes are on the crystal's structure and ground state.", "In our tests on five chlorides and bromides, the gap in r²SCAN with a U was up to 1.5 eV too narrow. We have tested no fluoride, whose gap may be several eV too narrow.", "r²SCAN+U can choose the wrong magnetic order, or give one to a crystal that really has none."], "caution": "The crystal's structure or ground state is in some doubt; see the notes after the results.", "values": {"sites": {"Ba": {"Vzz_1e21_V_per_m2": -4.35, "asymmetry": 0.0, "isotope": "137Ba", "quadrupole_coupling_size_MHz": 24.8, "highest_NQR_line_MHz": 12.4}, "Ca": {"Vzz_1e21_V_per_m2": 2.3, "asymmetry": 0.0, "isotope": "43Ca", "quadrupole_coupling_size_MHz": 2.27, "highest_NQR_line_MHz": 0.485}, "Co": {"Vzz_1e21_V_per_m2": 9.65, "asymmetry": 0.0, "Vzz_axis": "along c", "isotope": "59Co", "quadrupole_coupling_size_MHz": 98.0, "highest_NQR_line_MHz": 21.0}, "F": {"Vzz_1e21_V_per_m2": 4.4, "asymmetry": 0.32}}}, "structure": {"cell": {"a": 5.691, "c": 10.96}, "sites": [["Ba", "2b", 0, 0, 0], ["Ca", "2c", "1/3", "2/3", 0.25], ["Co", "2d", "2/3", "1/3", 0.25], ["F", "12i", 0.0252, 0.3758, 0.6456]], "relaxed_in": "r²SCAN+U (U = 2.3 eV on Co)", "starting_structure": "a calculated one from the Alexandria database"}, "ground_state": {"method": "r²SCAN+U", "program": "dft", "energy_above_hull_meV_per_atom": 75, "magnetic_order": "ferromagnetic", "kind_of_order_is_decided_in_this_method": false}, "notes_on_the_results": {"notes": ["By Löwdin's projections, Co's d orbitals hold 7.18 electrons, and dxy + dx²−y² − (dxz + dyz)/2 − dz² is +0.35, with z along the axis of Vzz. These counts move charge from anions to cations, so they compare only between sites with like neighbours, and to about 0.03 electron. A positive imbalance makes Vzz more positive, but uneven p orbitals, which aren't counted, often outweigh it.", "The remaining notes are on the crystal's structure and ground state.", "The magnetic order is undecided, since the lowest states are too close to rank with confidence.", "The electrons with a U may settle in several states, and this is the lowest that a search found in this cell."]}, "run_times": {"this_property": ["r²SCAN+U single point with electric field gradients (18 atoms, 196 k-points, spin-polarised): 22 s on 16 vCPUs (AMD EPYC).", "r²SCAN+U single point (18 atoms, 196 k-points, spin-polarised): 35 s on 16 vCPUs (AMD EPYC).", "Together these used 15 vCPU-minutes."]}}